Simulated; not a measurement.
{"material": "amorphous Zr₅₆La₃₄Y₁₀ oxide", "family": "amorphous high-κ oxides", "design": {"base": "Zr", "second": "Y", "second_percent": 10, "third": "La", "third_percent": 34, "fourth": null, "fourth_percent": 0, "nitrogen": 0}, "nominal_atomic_percent": {"La": 12.23, "O": 64.03, "Y": 3.6, "Zr": 20.14}, "method": "One cell of this glass, which learned potentials quenched from the melt and DFT then relaxed. One cell's values scatter about the glass's. Springs kept the hot anions from pairing. So fast a quench leaves more disorder than a real glass has, and the composition may really crystallise or unmix. VASP then calculated the cells in r²SCAN+rVV10 at one k-point, without spin. A cell counts as relaxed if no force is over 0.15 eV/Å. A learned potential proposes how the ions follow a strain or a field, and directions in which it slides are pinned. That can leave one cell's modulus a fifth too high. The moduli are Voigt's averages, an upper bound. Neighbours are counted within 1.32 times the cation's usual distance to its three nearest anions, and their means are over the cations. The mean bond length averages each kind of bond's median. The formation energy is from the elements' crystals and molecules, whose runs had their own cutoff and k-meshes, with no correction. The electrons' responses are plain r²SCAN's. The spectrum is of independent electrons on a finer mesh, with the empty bands raised by HSE06's shift. Tauc's line is fitted where α is 30,000 to 200,000 per cm, and no gap is given where it ends well below the cells' lowest transitions. The index is at 633 nm, from ε∞ in a finite field, with that spectrum's dispersion.", "check_against_measurements": {"summary": "Against measurements on dense films and bulk glasses of oxides and oxynitrides, this method's mean error, and its root-mean-square error in a change, were: density 1% low and 5% (45 cases); Young's modulus 18% low and 21% (29 cases); index 1% high and 3% (34 cases); dielectric constant κ 3% low and 37% (76 cases); Tauc gap 13% low and 23% (31 cases, and 1 with no value). Over amorphous materials of all sorts, they were 1% high and 2% for 50 bond lengths, and 1% high and 13% for 53 coordination numbers. No formation energy or thermal conductivity was compared.", "properties": {"density": {"bar": "met", "least_change_taken_as_resolved": "12%"}, "Young's modulus": {"bar": "missed, with an error in a change of 21% (23% among films), against a bar of 11% and 64% for predicting no change", "least_change_taken_as_resolved": "26%"}, "refractive index": {"bar": "missed, with an error in a change of 4.1% among films, against a bar of 3.5% and 19% for predicting no change", "least_change_taken_as_resolved": "7%"}, "dielectric constant κ": {"bar": "missed, with an error in a change of 37% (45% among films), against a bar of 15% and 90% for predicting no change", "least_change_taken_as_resolved": "57%"}, "Tauc gap": {"bar": "missed, with an error in a change of 23%, against a bar of 9% and 39% for predicting no change", "least_change_taken_as_resolved": "26%"}, "mean bond length": {"bar": "missed, with an error in a change of 2.7% among films, against a bar of 2% and 22% for predicting no change", "least_change_taken_as_resolved": "4%"}, "mean coordination number": {"bar": "missed, with an error in a change of 13% (15% among films), against a bar of 10% and 69% for predicting no change", "least_change_taken_as_resolved": "17%"}}}, "known_limit": "In the comparison with measurements, five of nine films with much La or Zr had a calculated κ of 1.6 to 1.8 times the measured one, though two of LaLuO₃ had a third too little. So a rise in κ that comes from adding either may not be real.", "atoms_in_the_cell": {"La": 12, "O": 64, "Y": 4, "Zr": 20}, "density_g_per_cm3": 5.801, "youngs_modulus_gpa": 127.278, "mean_coordination": 6.722, "mean_bond_length_angstrom": 2.294, "formation_energy_ev_per_atom": -3.759, "static_dielectric_constant": 24.786, "refractive_index": 2.116, "tauc_gap_ev": 5.299, "bulk_modulus_gpa": 107.155, "shear_modulus_gpa": 48.877, "electronic_dielectric_constant": 4.338, "hse06_gap_between_levels_at_gamma_ev": 5.145, "failures": [], "structure_from_the_learned_potential": {"cubic_cell_side_angstrom": 11.178, "positions_angstrom": {"La": [[0.576, 7.412, 4.187], [9.902, 7.007, 0.851], [4.713, 11.06, 9.337], [0.939, 2.956, 3.586], [2.996, 8.456, 7.316], [10.369, 2.475, 0.281], [0.664, 5.919, 9.019], [8.39, 10.171, 11.04], [4.245, 6.967, 3.533], [10.109, 0.006, 5.745], [2.912, 8.582, 0.357], [0.46, 10.603, 9.355]], "O": [[7.024, 4.154, 7.088], [7.868, 5.515, 0.644], [10.153, 0.799, 3.673], [1.57, 0.953, 4.708], [5.813, 3.742, 2.365], [0.599, 4.121, 1.424], [7.627, 6.797, 7.553], [6.467, 6.466, 2.634], [2.64, 9.914, 9.491], [4.134, 2.196, 10.942], [7.754, 0.695, 4.956], [2.762, 3.155, 5.359], [8.504, 9.336, 5.99], [1.601, 3.479, 7.788], [1.543, 1.548, 10.424], [7.663, 5.598, 4.765], [4.125, 10.806, 0.692], [9.269, 0.364, 1.461], [11.151, 8.96, 7.649], [2.501, 4.662, 10.379], [7.066, 9.671, 3.401], [9.37, 5.896, 2.951], [0.316, 5.131, 4.358], [9.807, 7.039, 5.581], [10.778, 2.996, 5.582], [2.809, 7.21, 9.368], [9.875, 4.865, 7.209], [0.682, 1.253, 1.695], [2.154, 7.184, 2.282], [6.733, 0.592, 10.363], [8.944, 1.966, 7.223], [0.465, 1.024, 7.461], [0.431, 9.822, 4.337], [5.296, 9.483, 7.569], [8.358, 2.944, 1.624], [6.537, 0.864, 2.012], [10.337, 3.826, 9.499], [1.941, 6.234, 6.827], [7.455, 3.174, 9.911], [4.087, 4.238, 8.35], [4.199, 6.24, 0.473], [2.808, 10.674, 6.391], [10.895, 9.707, 0.269], [6.488, 1.014, 7.463], [4.91, 8.446, 1.808], [9.73, 6.83, 9.298], [5.554, 8.686, 10.352], [2.009, 10.317, 2.185], [4.601, 5.13, 5.225], [9.554, 0.796, 9.736], [7.86, 8.23, 0.858], [4.835, 6.739, 7.657], [3.287, 1.99, 2.621], [6.099, 7.783, 5.247], [3.054, 4.756, 2.925], [10.061, 8.592, 2.7], [3.526, 1.52, 8.139], [0.89, 6.681, 0.047], [5.413, 2.33, 5.03], [6.285, 6.231, 9.828], [8.109, 9.169, 8.755], [4.546, 10.513, 4.084], [2.732, 8.343, 4.883], [8.339, 3.225, 4.237]], "Y": [[8.143, 7.788, 3.953], [8.25, 5.092, 9.005], [6.266, 2.466, 0.529], [6.4, 10.126, 5.6]], "Zr": [[2.622, 0.976, 1.058], [7.71, 4.765, 2.617], [5.48, 10.316, 2.372], [6.359, 8.119, 8.62], [8.292, 1.372, 3.04], [10.695, 2.99, 7.589], [4.219, 5.863, 9.596], [9.371, 8.055, 7.406], [2.108, 5.401, 1.169], [7.837, 1.527, 8.911], [6.29, 7.041, 0.655], [7.105, 2.411, 5.985], [9.706, 4.883, 5.172], [4.355, 3.344, 3.684], [2.442, 10.328, 4.341], [2.238, 1.438, 6.554], [2.842, 2.832, 9.515], [6.299, 5.943, 6.201], [10.975, 10.486, 2.291], [3.106, 4.694, 6.634]]}}, "structure_relaxed_by_dft": {"cubic_cell_side_angstrom": 11.172, "positions_angstrom": {"La": [[0.568, 7.401, 4.182], [9.89, 6.989, 0.87], [4.716, 11.059, 9.33], [0.932, 2.95, 3.583], [2.996, 8.454, 7.314], [10.368, 2.469, 0.288], [0.656, 5.9, 9.019], [8.425, 10.155, 11.02], [4.236, 6.972, 3.529], [10.122, 11.169, 5.743], [2.912, 8.576, 0.35], [0.473, 10.613, 9.335]], "O": [[7.012, 4.153, 7.087], [7.868, 5.506, 0.652], [10.157, 0.813, 3.668], [1.554, 0.939, 4.708], [5.817, 3.739, 2.368], [0.597, 4.113, 1.425], [7.617, 6.794, 7.543], [6.462, 6.459, 2.644], [2.639, 9.91, 9.473], [4.146, 2.186, 10.923], [7.762, 0.69, 4.961], [2.761, 3.143, 5.344], [8.488, 9.328, 5.977], [1.594, 3.476, 7.774], [1.539, 1.548, 10.423], [7.656, 5.596, 4.763], [4.133, 10.792, 0.685], [9.261, 0.354, 1.461], [11.112, 9.038, 7.599], [2.507, 4.661, 10.373], [7.077, 9.682, 3.394], [9.377, 5.902, 2.97], [0.323, 5.126, 4.366], [9.802, 7.033, 5.588], [10.753, 2.999, 5.583], [2.789, 7.208, 9.364], [9.857, 4.858, 7.221], [0.69, 1.259, 1.708], [2.134, 7.179, 2.283], [6.746, 0.574, 10.379], [8.937, 1.954, 7.226], [0.46, 1.025, 7.445], [0.433, 9.813, 4.312], [5.295, 9.481, 7.564], [8.373, 2.943, 1.643], [6.531, 0.878, 2.023], [10.359, 3.839, 9.505], [1.913, 6.236, 6.83], [7.458, 3.165, 9.907], [4.068, 4.247, 8.335], [4.193, 6.226, 0.475], [2.831, 10.671, 6.376], [10.927, 9.714, 0.266], [6.484, 0.995, 7.464], [4.92, 8.429, 1.803], [9.725, 6.841, 9.28], [5.497, 8.649, 10.333], [2.017, 10.318, 2.176], [4.589, 5.126, 5.222], [9.569, 0.794, 9.719], [7.839, 8.228, 0.847], [4.836, 6.746, 7.661], [3.292, 1.984, 2.621], [6.081, 7.78, 5.239], [3.052, 4.754, 2.919], [10.038, 8.596, 2.692], [3.528, 1.525, 8.129], [0.877, 6.665, 0.055], [5.408, 2.319, 5.036], [6.29, 6.212, 9.825], [8.095, 9.176, 8.747], [4.542, 10.487, 4.058], [2.722, 8.331, 4.883], [8.322, 3.227, 4.254]], "Y": [[8.139, 7.799, 3.951], [8.243, 5.094, 9.008], [6.278, 2.474, 0.538], [6.382, 10.131, 5.593]], "Zr": [[2.631, 0.973, 1.062], [7.706, 4.762, 2.634], [5.494, 10.307, 2.351], [6.349, 8.114, 8.614], [8.291, 1.361, 3.047], [10.68, 2.986, 7.591], [4.214, 5.874, 9.58], [9.362, 8.058, 7.395], [2.108, 5.396, 1.168], [7.83, 1.509, 8.913], [6.277, 7.023, 0.66], [7.105, 2.407, 5.991], [9.7, 4.879, 5.176], [4.354, 3.344, 3.688], [2.451, 10.32, 4.338], [2.243, 1.438, 6.543], [2.841, 2.831, 9.51], [6.29, 5.938, 6.19], [10.98, 10.483, 2.288], [3.075, 4.693, 6.62]]}}, "run_times": ["melt and quench on the learned potential PET-MAD-S 1.6 (with VASP's single points, to correct its pressure), 6 runs (100 to 103 atoms): 6,894 to 12,131 s each on 4 vCPUs (AMD EPYC, Intel Xeon).", "r²SCAN+rVV10 relaxation in VASP, 6 runs (100 to 103 atoms): 515 to 2,996 s each on 16 vCPUs (AMD EPYC, Intel Xeon).", "r²SCAN response to a field in VASP, 4 runs (100 to 103 atoms): 3,515 to 6,155 s each on 16 vCPUs (AMD EPYC).", "r²SCAN+rVV10 force constants in VASP, 4 runs (100 to 103 atoms): 738 to 1,758 s each on 16 vCPUs (AMD EPYC, Intel Xeon).", "r²SCAN+rVV10 elastic constants in VASP, 6 runs (100 to 103 atoms): 1,311 to 3,487 s each on 16 vCPUs (AMD EPYC).", "HSE06 levels in VASP, 4 runs (100 to 103 atoms): 334 to 609 s each on 16 vCPUs (AMD EPYC).", "r²SCAN optical spectrum in VASP, 4 runs (100 to 103 atoms): 817 to 1,560 s each on 16 vCPUs (AMD EPYC, Intel Xeon)."]}